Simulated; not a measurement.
{"formula": "Tm2Pt", "space_group": "Pnma", "property": "orbital make-up of the electronic states", "method": {"name": "r²SCAN, with Löwdin's projections of the states", "program": "our DFT code", "known_error": "In our tests on 61 crystals, our DFT code and VASP agreed within 0.05 eV on a centre and 1 point on a share nine times in ten, but another choice of orbitals often changes a share by 10 to 60% of itself, and typically moves a centre by 0.1 eV, or by 0.3 for an early metal's d and 0.7 for a metal's p."}, "notes": ["Our DFT code projects the states on free atoms' orbitals, made orthogonal by Löwdin's method, and our own script averages over energy, so counts and shares are approximate.", "A shell's centre is the mean energy of the middle 80% of its filled states, over all its element's atoms, and its marks are the means around their 10% and 90% points. Its count includes its share of the bonds, so a formally empty shell has one too.", "Energies are from the Fermi level, and states are counted down to −12 eV, or −17 for Tm 5d. A shell may have gaps between its marks, so its centre is a mean and needn't be a level. Weight in a distant band can pull a mark far out, and the centre too.", "Densities of states are of both spins, and are converged to about 5%, except beside narrow peaks and in dips. Those at the Fermi level are averaged over about 0.1 eV, so beside a steep edge they take in its tail.", "The rest of the states lies in shells that aren't named, such as most elements' outer s, or in no orbital, as between the atoms. Most metals' empty p shells aren't projected on, so their neighbours' counts and shares take in part of that weight.", "The d shell of Tm is wide enough to take in part of the neighbours' states, so its weight in the filled states and at the Fermi level can be too high.", "These states are calculated without spin–orbit coupling, which would split Pt 5d.", "The remaining notes are on the crystal's structure and ground state.", "Tm is calculated as trivalent, with its 4f electrons held in the core, so their moment and levels are left out. Its PAW file is pslibrary's, regenerated with an added f projector that was set by agreement with VASP.", "The ground state's values with spin–orbit coupling are our DFT code's without it, plus the changes that VASP finds in r²SCAN, since our DFT code can't add it with our PAW files that hold 4f electrons in the core."], "values": {"filled_shells": {"Tm 5d": {"electrons_per_atom": 2.1, "centre_eV": -2.16, "lower_mark_eV": -4.4, "upper_mark_eV": -0.2}, "Pt 5d": {"electrons_per_atom": 8.9, "centre_eV": -3.77, "lower_mark_eV": -4.3, "upper_mark_eV": -3.3}}, "states_at_the_fermi_level_per_eV_per_atom": 0.81, "mean_states_per_eV_per_atom_in_ranges_from_the_fermi_level": {"−1.5 to 0 eV": 0.57, "−0.3 to 0 eV": 0.81, "0 to 0.3 eV": 0.81, "0 to 1.5 eV": 0.6}, "shares_at_the_fermi_level_percent": {"Tm 5d": 73, "Pt 5d": 5, "the rest": 21}, "states_at_the_fermi_level_per_eV_per_atom_of_its_element": {"Tm 5d": 0.9, "Pt 5d": 0.13}}, "structure": {"cell": {"a": 6.999, "b": 4.696, "c": 8.61}, "sites": [["Tm", "4c", 0.0095, 0.25, 0.1671], ["Tm", "4c", 0.1437, 0.25, 0.5804], ["Pt", "4c", 0.2411, 0.25, 0.9067]], "relaxed_in": "r²SCAN", "starting_structure": "a calculated one from the Materials Project"}, "ground_state": {"method": "r²SCAN", "program": "our DFT code", "energy_above_hull_meV_per_atom": 0, "magnetic_order_without_4f_moments": "none"}, "notes_on_the_results": {"notes": ["Within 1.5 eV of the Fermi level the density of states, per eV and atom and averaged over about 0.1 eV, is highest (1.14) at the upper end of that range. Within 1.5 eV of the Fermi level it is lowest (0.16) at +1.10 eV."]}, "run_times": {"this_property": ["Our DFT code, r²SCAN single point with density of states (12 atoms, 160 k-points, 1,120-point k-mesh for the density of states): 49 s on 16 vCPUs (AMD EPYC)."]}}